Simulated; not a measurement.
{"title": "Selective deposition: a molecule's loss from a full layer of SiMe₂(NMe₂)₂ [bis(dimethylamino)dimethylsilane] on bare W(110), by H₂O [water]", "notation": "A star marks what is bound to the surface. Where an atom or a bond is called the face's, it may be the layer's.", "scope": "Only a few sorts of loss were searched, and “the by-product” is whatever leaves the layer. The co-reactant has to react within the layer. Any that splits elsewhere on the metal and diffuses in is left out. No other isomer of what leaves was searched.", "series": [{"series": "Selective deposition: a molecule's loss from a layer of SiMe₂(NMe₂)₂ [bis(dimethylamino)dimethylsilane] on each surface, by H₂O [water]", "what_changes": "the surface"}, {"series": "Selective deposition: a molecule's loss from a layer of each inhibitor on bare W(110), by H₂O [water]", "what_changes": "the inhibitor"}, {"series": "Selective deposition: a molecule's loss from a layer of SiMe₂(NMe₂)₂ [bis(dimethylamino)dimethylsilane] on bare W(110), by each co-reactant", "what_changes": "the co-reactant"}], "method": {"slab": "The slab was cut from the bulk crystal, with 4 atomic layers. The lowest 2 are held at the bulk's places. Its pattern was then repeated in a wider cell. It carries a layer of SiC₄H₁₂N and C₂H₆N from SiMe₂(NMe₂)₂, held by Si–W and N–W bonds (SiMe₂(NMe₂)₂ → SiC₄H₁₂N* + C₂H₆N*), with 2 in the cell, or 1.3 per nm². Learned potentials proposed that packing, and it's full by our own criterion. For each sort of loss up to three molecules were tried, from the half that the potential finds better held (or the nearest pairs, for a disulfide), and the easiest is given. A weaker one may go sooner, and the last ones later. For this record DFT relaxed all but the 42 held atoms of the slab's 138 (W₈₄Si₂C₁₂H₃₆N₄), in a periodic cell of 12.94 by 12.94 Å at 118° (1.48 nm²) that is 27.5 Å high.", "dft": "Plane-wave PAW DFT, with a cutoff of 540 eV (around which the plane waves fade out), a 2×2 mesh of k-points shifted from Γ by 0.5 and 0.5 of a step, Gaussian smearing of 0.2 eV and a dipole correction. Each gas is one molecule in a box, at the same cutoff. Structures were converged on r²SCAN+rVV10's own forces, to 0.03 eV/Å unless a doubt says otherwise, by our optimiser, in which a learned potential only chooses the next point. Each energy is then a single point with a search for lower electronic states, magnetic ones included. The values in optB88-vdW, rev-vdW-DF2 and RPBE are such single points on r²SCAN+rVV10's structures, and not those methods' own minima or saddles. RPBE has no dispersion term, so can put a state that dispersion binds, as it does a large adsorbed molecule, far too high.", "search_for_poses": "The bound state is the lowest unreacted one that the searches for reactions met, so only places near the reacting sites were tried.", "search_for_reactions": "The sorts of reaction were chosen by rule, from the molecule's groups and the face's sites. Each was searched with the potential PET-MAD (PET-MAD-S 1.6, learned from r²SCAN without spin), with D3(BJ) added, from many docked starts at a few sites of each kind, by climbing from half-made bonds and by driving them. DFT followed the likeliest paths of the likeliest sorts, going by their tops and by how firmly their products are held. A product is its own path's, and a lower one may lie at another site. A saddle has a negative curvature in DFT, and was followed down on both sides. No barrier was searched for between the gas, the bound state and a path's own start. A lower path, or another reaction altogether, may exist.", "warnings": "The optimiser's points go through the program's interface for dynamics, which can warn of a trajectory's energy whenever the search jumps to an unrelated structure. A real change of electronic state at a given structure shows against its single point, and is then listed as a doubt.", "states": "All of these are r²SCAN+rVV10's, unless a key names another method. An atom's number is its place in the cell, and a bonded neighbour is any atom within about 1.3 times the sum of the covalent radii, which at a saddle can be a mere contact. Energies count from the surface before the step, with any arriving gas far away. An imaginary wavenumber is from DFT's curvature along a direction that the optimiser's model gave, so its size is a lower limit. Where a molecule has no bound empty level, its LUMO is a state of its box. A d band's centre is taken from 10 eV below the Fermi level to 5 eV above. The dipole is the whole cell's, and is positive where its positive end is on top. Lists of vibrations hold the other atoms still, and so can give a smaller imaginary one. Positions are those of the molecule and the atoms that hold it, with the vacuum along +z."}, "known_errors": ["This method's transition states missed our check against measurements: r²SCAN+rVV10 put 18 of 19, mostly of small molecules on silicon and metals, lower against the gas than experiments do, and was off by 0.38 eV on average (76% of their mean size, or 3.7 decades in a rate at 250 °C), and rev-vdW-DF2 by 0.30 eV (59%). A second check judged r²SCAN+rVV10's mean errors by pass marks that we fixed beforehand. Its measurements are mostly of small molecules, and its desorptions mostly of weakly bound ones, near 200 K. The 55 free-energy barriers to desorption from metals were 22% off, mostly too high, which passes, but is no better than guessing one value for all (rev-vdW-DF2 was 30% off, mostly too low, and misses). Without Au and Ag r²SCAN+rVV10's error is 32%, which would miss. The 31 on bare oxides and graphite were 18% off, which passes (rev-vdW-DF2 was 29% off, and misses). The 20 prefactors of desorption were 1.5 decades off, mostly too high, which only just passes, but is no better than guessing one value for all. The 16 free-energy barriers to a first reaction on metals were 26% off, mostly too low, which misses (rev-vdW-DF2 was 26% off, mostly too low, and misses). The 14 free-energy barriers to a layer's decomposition on metals were 51% off, mostly too high, which misses, and is no better than guessing one value for all (rev-vdW-DF2 was 50% off, and misses). The worst was four times too high, in a perfect layer that left its fragments no free site, and 3 more layers gave no value. The 10 chances that a precursor reacts at a collision were 4.2 decades off, too high in 8, which misses, and is no better than guessing one value for all (rev-vdW-DF2 was 4.0 decades off, too high in 8, and misses). About half of those references are our estimates from the dose that saturates a face, whereas the calculation is for its best site. The 12 chances that H₂ or CH₄ reacts at a collision with a metal were 1.6 decades off, too high in 12, which passes (rev-vdW-DF2 was 1.0 decades off, too high in 10, and passes). The 43 full layers' densities were 27% off, which misses. On metals the outcome was right for 42 of 43 molecules that react on heating, and 18 of 27 that leave whole, which misses. Another 5 of its slowest cases hadn't ended. No rate was checked for a precursor of Mo, Ru or Hf, on a native oxide, or for any precursor on a layer.", "Outside the rates, energies are electronic ones, extrapolated to no smearing, with no zero-point, thermal or entropy terms and no spin–orbit coupling. They hold for this slab and coverage, and the slab's size wasn't varied for this case.", "The layer is one small, perfect patch, and its neighbours' rearranging adds noise to every energy. A molecule beside a gap, a step or an earlier loss may go much sooner. One that has made further bonds to the face or to its neighbours, which this layer leaves out, may go much later.", "These are calculated steps on ideal slabs, and no forecast of whether or where a film grows, even where the methods agree. A rule that we built on such steps called 22 of 50 published cases of selective deposition rightly (44%), where always saying “no selectivity” gets 25."], "doubts": ["Some of these results are doubtful; see the notes after them."], "binding": {"value": {"quantity": "adsorption energy, which is negative where it binds. With its sign turned it's the barrier to desorption, if none lies in the way of adsorption"}, "held_by": "1 bond between its O and the face's W", "shortest_distances_Å": {"its O to the face's W": 2.3}, "states": {"the surface alone": {"bonded_neighbours_Å": {"W67": "10 W at 2.64 to 3.17"}, "bader_charges_e": {"W67": -0.02}, "work_function_eV": 3.09, "d_band_centres_from_the_fermi_level_eV": {"W67": -0.23}, "dipole_e_Å": 1.61}, "the free molecule": {"bonded_neighbours_Å": {"O139": "H140 0.96, H141 0.96", "H140": "O139 0.96"}, "bader_charges_e": {"O139": -1.13, "H140": 0.57}, "homo_lumo_gap_eV": {"r²SCAN+rVV10": 7.22}}, "the bound molecule": {"bonded_neighbours_Å": {"W67": "O139 2.30, 10 W at 2.70 to 3.18", "O139": "H141 0.97, H140 0.98, W67 2.30", "H140": "O139 0.98"}, "bader_charges_e": {"W67": 0.22, "O139": -1.21, "H140": 0.58, "sum over the atoms from the gas": -0.03}, "work_function_eV": 3.01, "dipole_e_Å": 1.68}}, "vibrations": {"method": "r²SCAN+rVV10, harmonic, with imaginary wavenumbers written as negative", "moving_atoms": "H2O", "zero_point_energy_less_the_reactants_eV": 0.08, "wavenumbers_per_cm": [3702, 3447, 1532, 551, 489, 298, 268, 232, 153]}, "positions_Å": "W67 -0.79 10.94 12.66; O139 -0.72 10.85 14.96; H140 -0.31 9.96 14.93; H141 -1.66 10.72 15.15"}, "reactions": [{"sort": "the group's removal with the co-reactant", "equation": "C₄H₁₂NSi* + H₂O → C₄H₁₃NOSi + H*", "reacting_bonds": {"where_the_path's_search_began": "with its hydrogen going to a W atom bonded to one Si and ten W, for the first molecule that was tried", "bonds_to_form": ["Si85–O139"], "bonds_to_break": ["O139–H140", "Si85–W71"], "pairs_that_the_search_drew_together": ["H140–W71"], "bonds_free_to_break_or_stay": ["Si85–W72", "Si85–W75", "C90–W72", "N95–W75"]}, "outcome": "Two saddles were found on the path.", "values": [{"quantity": "barrier, from the bound molecule to the highest saddle"}, {"quantity": "energy of the highest saddle, from the reactants apart", "eV": {"r²SCAN+rVV10": -0.08, "optB88-vdW": 0.07, "rev-vdW-DF2": 0.04, "RPBE": 0.81}, "agreement": "The slab's 3 methods with dispersion disagree on the sign, and span 0.15 eV, about a value near zero. RPBE, without dispersion, has the opposite sign to r²SCAN+rVV10."}, {"quantity": "largest rise to a saddle on the path itself, between the two states that give it in r²SCAN+rVV10", "definition": "The energy of saddle 2 less that of intermediate 1. It's the path's largest rise from a minimum to a later saddle.", "eV": {"r²SCAN+rVV10": 0.71, "optB88-vdW": 0.61, "rev-vdW-DF2": 0.64, "RPBE": 0.48}, "agreement": "The slab's 3 methods with dispersion span 0.10 eV, or 14% of r²SCAN+rVV10's value."}, {"quantity": "reaction energy with all the products on the surface, from the reactants apart", "eV": {"r²SCAN+rVV10": -1.02, "optB88-vdW": -0.84, "rev-vdW-DF2": -0.81, "RPBE": -0.17}, "agreement": "The slab's 3 methods with dispersion agree on the sign, and span 0.21 eV, or 21% of r²SCAN+rVV10's value. RPBE, without dispersion, has the same sign as r²SCAN+rVV10."}, {"quantity": "reaction energy with the by-product in the gas, from the reactants apart", "eV": {"r²SCAN+rVV10": 0.48, "optB88-vdW": 0.45, "rev-vdW-DF2": 0.45, "RPBE": -1.0}, "agreement": "The slab's 3 methods with dispersion agree on the sign, and span 0.03 eV, or 6% of r²SCAN+rVV10's value. RPBE, without dispersion, has the opposite sign to r²SCAN+rVV10."}, {"quantity": "desorption energy of the by-product, which includes the surface's relaxation afterwards, with no barrier searched for"}], "notes": ["Where two minima follow each other on the path, the saddle between them wasn't located. They can differ in conformation or in bonding."], "states": [{"state": "the path's start", "is": "a minimum", "energy_eV": -0.36, "lengths_Å": {"Si85–O139": 3.37, "O139–H140": 0.98, "Si85–W71": 2.56, "H140–W71": 3.3, "Si85–W72": 2.86, "Si85–W75": 2.82, "C90–W72": 2.75, "N95–W75": 2.27}, "bonded_neighbours_Å": {"W71": "Si85 2.56, 10 W at 2.70 to 3.19", "W72": "10 W at 2.71 to 3.20, Si85 2.86", "W75": "N95 2.27, 10 W at 2.73 to 3.20", "Si85": "N95 1.86, C86 1.91, C90 1.91, W71 2.56, W72 2.86", "C90": "H92 1.09, H91 1.09, H93 1.12, Si85 1.91", "N95": "C96 1.47, C94 1.48, Si85 1.86, W75 2.27", "O139": "H141 0.97, H140 0.98, W67 2.31", "H140": "O139 0.98"}, "bader_charges_e": {"W71": -0.01, "W72": 0.09, "W75": 0.25, "Si85": 1.82, "C90": -0.77, "N95": -1.45, "O139": -1.21, "H140": 0.58, "sum over the atoms from the gas": -0.03}, "work_function_eV": 3.0, "dipole_e_Å": 1.68, "other_bonds_since_the_reactants": "W67–O139 formed"}, {"state": "saddle 1", "is": "a saddle", "energy_eV": -0.08, "lengths_Å": {"Si85–O139": 3.14, "O139–H140": 1.26, "Si85–W71": 2.57, "H140–W71": 2.44, "Si85–W72": 2.91, "Si85–W75": 2.83, "C90–W72": 2.78, "N95–W75": 2.27}, "angles_deg": {"H140–O139–Si85": 61, "W71–Si85–O139": 75, "W72–Si85–O139": 68, "W75–Si85–O139": 129}, "imaginary_wavenumber_per_cm": 1359, "bonded_neighbours_Å": {"W71": "Si85 2.57, 10 W at 2.71 to 3.19", "W72": "10 W at 2.70 to 3.20, Si85 2.91", "W75": "N95 2.27, 10 W at 2.73 to 3.20", "Si85": "N95 1.86, C86 1.90, C90 1.91, W71 2.57, W72 2.91", "C90": "H92 1.09, H91 1.09, H93 1.12, Si85 1.91", "N95": "C96 1.47, C94 1.48, Si85 1.86, W75 2.27", "O139": "H141 0.96, W67 2.18", "H140": "W67 2.10"}, "bader_charges_e": {"W71": 0.04, "W72": 0.1, "W75": 0.25, "Si85": 1.87, "C90": -0.76, "N95": -1.45, "O139": -1.16, "H140": 0.15}, "work_function_eV": 3.08, "dipole_e_Å": 1.62, "other_bonds_since_the_reactants": "W67–O139 and W67–H140 formed"}, {"state": "intermediate 1", "is": "a minimum", "energy_eV": -1.71, "lengths_Å": {"Si85–O139": 3.32, "O139–H140": 3.6, "Si85–W71": 2.56, "H140–W71": 1.9, "Si85–W72": 2.82, "Si85–W75": 2.83, "C90–W72": 2.7, "N95–W75": 2.27}, "bonded_neighbours_Å": {"W71": "H140 1.90, Si85 2.56, 10 W at 2.69 to 3.21", "W72": "H93 2.16, 10 W at 2.71 to 3.21, Si85 2.82", "W75": "N95 2.27, 10 W at 2.72 to 3.20", "Si85": "N95 1.86, C86 1.89, C90 1.90, W71 2.56, W72 2.82", "C90": "H92 1.09, H91 1.09, H93 1.12, Si85 1.90", "N95": "C96 1.47, C94 1.48, Si85 1.86, W75 2.27", "O139": "H141 0.96, W67 1.95", "H140": "W71 1.90, W65 2.04, W66 2.07"}, "bader_charges_e": {"W71": 0.16, "W72": 0.11, "W75": 0.26, "Si85": 1.88, "C90": -0.79, "N95": -1.45, "O139": -1.16, "H140": -0.48}, "work_function_eV": 3.07, "dipole_e_Å": 1.62, "other_bonds_since_the_reactants": "W65–H140, W66–H140 and W67–O139 formed"}, {"state": "intermediate 2", "is": "a minimum", "energy_eV": -1.7, "lengths_Å": {"Si85–O139": 3.75, "O139–H140": 3.54, "Si85–W71": 2.62, "H140–W71": 1.88, "Si85–W72": 4.04, "Si85–W75": 2.68, "C90–W72": 4.55, "N95–W75": 2.28}, "other_bonds_since_the_reactants": "W65–H140, W66–H140, W67–O139, W70–Si85 and W72–O139 formed"}, {"state": "saddle 2", "is": "a saddle", "energy_eV": -1.0, "lengths_Å": {"Si85–O139": 1.93, "O139–H140": 3.72, "Si85–W71": 3.04, "H140–W71": 1.9, "Si85–W72": 2.92, "Si85–W75": 2.82, "C90–W72": 3.84, "N95–W75": 2.23}, "angles_deg": {"H140–O139–Si85": 70, "W71–Si85–O139": 77, "W72–Si85–O139": 46, "W75–Si85–O139": 113}, "imaginary_wavenumber_per_cm": 55, "bonded_neighbours_Å": {"W71": "H140 1.90, 10 W at 2.65 to 3.21, Si85 3.04", "W72": "O139 2.12, 10 W at 2.70 to 3.22", "W75": "N95 2.23, 10 W at 2.72 to 3.23", "Si85": "C86 1.90, C90 1.91, N95 1.93, O139 1.93, W71 3.04", "C90": "H91 1.09, H93 1.09, H92 1.10, Si85 1.91", "N95": "C96 1.47, C94 1.47, Si85 1.93, W75 2.23", "O139": "H141 0.97, Si85 1.93, W72 2.12", "H140": "W71 1.90, W66 2.04, W65 2.06"}, "bader_charges_e": {"W71": 0.16, "W72": 0.28, "W75": 0.26, "Si85": 2.22, "C90": -0.68, "N95": -1.41, "O139": -1.35, "H140": -0.49}, "work_function_eV": 3.17, "dipole_e_Å": 1.54, "other_bonds_since_the_reactants": "W65–H140 and W66–H140 formed"}, {"state": "the path's end", "is": "a minimum", "energy_eV": -1.02, "lengths_Å": {"Si85–O139": 1.86, "O139–H140": 4.0, "Si85–W71": 3.21, "H140–W71": 1.9, "Si85–W72": 2.95, "Si85–W75": 2.81, "C90–W72": 4.01, "N95–W75": 2.24}, "bonded_neighbours_Å": {"W71": "H140 1.90, 10 W at 2.67 to 3.20", "W72": "O139 2.10, 10 W at 2.72 to 3.22", "W75": "N95 2.24, 10 W at 2.74 to 3.22", "Si85": "O139 1.86, C86 1.90, C90 1.91, N95 1.92", "C90": "H91 1.09, H93 1.09, H92 1.10, Si85 1.91", "N95": "C96 1.46, C94 1.47, Si85 1.92, W75 2.24", "O139": "H141 0.97, Si85 1.86, W72 2.10", "H140": "W71 1.90, W66 2.05, W65 2.06"}, "bader_charges_e": {"W71": 0.15, "W72": 0.31, "W75": 0.23, "Si85": 2.33, "C90": -0.68, "N95": -1.41, "O139": -1.37, "H140": -0.49}, "work_function_eV": 3.16, "dipole_e_Å": 1.55, "other_bonds_since_the_reactants": "W65–H140, W66–H140 and W72–O139 formed"}, {"state": "the surface after the step", "is": "a minimum", "lengths_Å": {"H140–W71": 1.9}, "bonded_neighbours_Å": {"W71": "H140 1.90, 10 W at 2.69 to 3.18", "W72": "10 W at 2.67 to 3.18", "W75": "10 W at 2.69 to 3.19", "H140": "W71 1.90, W65 2.06, W66 2.07"}, "bader_charges_e": {"W71": 0.1, "W72": -0.08, "W75": -0.1, "H140": -0.5}, "work_function_eV": 3.43, "dipole_e_Å": 1.32, "other_bonds_since_the_reactants": "W65–H140 and W66–H140 formed"}, {"state": "the leaving gas", "is": "a molecule of SiC₄H₁₃NO", "lengths_Å": {"Si85–O139": 1.65}, "bonded_neighbours_Å": {"Si85": "O139 1.65, N95 1.72, C86 1.86, C90 1.86", "C90": "H91 1.09, H93 1.09, H92 1.09, Si85 1.86", "N95": "C96 1.45, C94 1.45, Si85 1.72", "O139": "H141 0.96, Si85 1.65"}, "bader_charges_e": {"Si85": 3.12, "C90": -0.74, "N95": -1.53, "O139": -1.43}, "homo_lumo_gap_eV": {"r²SCAN+rVV10": 4.88}}], "vibrations_at_its_top": {"method": "r²SCAN+rVV10, harmonic, with imaginary wavenumbers written as negative", "moving_atoms": "C4H14NOSiW", "zero_point_energy_less_the_reactants_eV": -0.09, "wavenumbers_per_cm": [3761, 3128, 3121, 3088, 3057, 3049, 3037, 3025, 3010, 2990, 2947, 2935, 2671, 1477, 1470, 1462, 1456, 1444, 1437, 1436, 1431, 1407, 1343, 1313, 1231, 1228, 1181, 1162, 1126, 1104, 1035, 931, 922, 835, 786, 746, 732, 657, 643, 640, 560, 480, 447, 398, 386, 376, 358, 330, 300, 293, 271, 249, 235, 218, 212, 203, 190, 182, 140, 133, 130, 126, 111, 82, 60, -1363]}, "positions_Å": {"saddle 1": "W67 -0.79 10.95 12.69; W71 1.91 9.28 12.71; W72 1.78 12.07 12.72; W75 4.47 10.37 12.77; Si85 2.63 10.37 14.92; C86 2.11 9.28 16.39; H87 2.54 9.65 17.32; H88 1.02 9.32 16.46; H89 2.40 8.23 16.25; C90 2.02 12.08 15.49; H91 2.79 12.60 16.05; H92 1.15 11.89 16.12; H93 1.66 12.85 14.76; C94 5.05 9.21 15.68; N95 4.48 10.42 15.04; C96 5.11 11.58 15.69; H97 4.89 9.24 16.76; H98 6.12 9.16 15.46; H99 4.58 8.31 15.28; H100 4.74 12.51 15.26; H101 6.19 11.54 15.52; H102 4.91 11.57 16.77; O139 -0.50 10.71 14.83; H140 0.04 9.75 14.20; H141 -1.33 10.41 15.21", "the surface after the step": "W65 2.10 6.56 12.64; W66 -0.61 8.22 12.73; W71 1.93 9.30 12.66; W72 1.74 12.04 12.64; W75 4.44 10.37 12.64; H140 1.15 7.97 13.79"}}, {"sort": "the group's replacement by the co-reactant", "equation": "C₄H₁₂NSi* + H₂O → C₄H₁₃NSi + OH*", "reacting_bonds": {"where_the_path's_search_began": "at a W atom bonded to one Si and ten W, for the first molecule that was tried", "bonds_to_form": ["H140–Si85"], "bonds_to_break": ["O139–H140"], "pairs_that_the_search_drew_together": ["O139–W71"], "bonds_free_to_break_or_stay": ["Si85–W71", "Si85–W72", "Si85–W75", "C90–W72", "N95–W75"]}, "outcome": "Three saddles were found on the path. After that the atoms had to be dragged into the product's bonding, and fell out of it when they were let go, so the path's end is no minimum. The path's end lies 0.83 eV above saddle 1, so the whole step needs more than its barrier. The product has a lower form, which a learned potential found and DFT relaxed, and the way to it wasn't calculated.", "values": [{"quantity": "barrier, from the bound molecule to the highest saddle"}, {"quantity": "energy of the highest saddle, from the reactants apart", "eV": {"r²SCAN+rVV10": -0.08, "optB88-vdW": 0.07, "rev-vdW-DF2": 0.04, "RPBE": 0.8}, "agreement": "The slab's 3 methods with dispersion disagree on the sign, and span 0.15 eV, about a value near zero. RPBE, without dispersion, has the opposite sign to r²SCAN+rVV10."}, {"quantity": "reaction energy with the by-product in the gas, from the reactants apart", "eV": {"r²SCAN+rVV10": 1.22, "optB88-vdW": 1.09, "rev-vdW-DF2": 1.13, "RPBE": -0.05}, "agreement": "The slab's 3 methods with dispersion agree on the sign, and span 0.13 eV, or 11% of r²SCAN+rVV10's value. RPBE, without dispersion, has the opposite sign to r²SCAN+rVV10."}, {"quantity": "the same, with the product in its settled form", "eV": {"r²SCAN+rVV10": 1.06, "optB88-vdW": 0.95, "rev-vdW-DF2": 0.99, "RPBE": -0.21}, "agreement": "The slab's 3 methods with dispersion agree on the sign, and span 0.11 eV, or 10% of r²SCAN+rVV10's value. RPBE, without dispersion, has the opposite sign to r²SCAN+rVV10."}], "notes": ["Where two minima follow each other on the path, the saddle between them wasn't located. They can differ in conformation or in bonding."], "states": [{"state": "saddle 1", "is": "a saddle", "energy_eV": -0.08, "lengths_Å": {"H140–Si85": 2.75, "O139–H140": 1.26, "O139–W71": 3.51, "Si85–W71": 2.57, "Si85–W72": 2.91, "Si85–W75": 2.83, "C90–W72": 2.78, "N95–W75": 2.27}, "angles_deg": {"O139–H140–Si85": 96, "W71–Si85–H140": 55, "W72–Si85–H140": 70, "W75–Si85–H140": 115}, "imaginary_wavenumber_per_cm": 1361, "bonded_neighbours_Å": {"W71": "Si85 2.57, 10 W at 2.71 to 3.20", "W72": "10 W at 2.70 to 3.20, Si85 2.91", "W75": "N95 2.27, 10 W at 2.73 to 3.20", "Si85": "N95 1.86, C86 1.90, C90 1.91, W71 2.57, W72 2.91", "C90": "H92 1.09, H91 1.09, H93 1.12, Si85 1.91", "N95": "C96 1.47, C94 1.48, Si85 1.86, W75 2.27", "O139": "H141 0.96, W67 2.18", "H140": "W67 2.10"}, "bader_charges_e": {"W71": 0.04, "W72": 0.1, "W75": 0.25, "Si85": 1.87, "C90": -0.76, "N95": -1.45, "O139": -1.16, "H140": 0.15}, "work_function_eV": 3.08, "dipole_e_Å": 1.62, "other_bonds_since_the_reactants": "W67–O139 and W67–H140 formed"}, {"state": "the surface after the step", "is": "a minimum", "lengths_Å": {"O139–W71": 2.21}, "bonded_neighbours_Å": {"W71": "O139 2.21, 10 W at 2.68 to 3.20", "W72": "10 W at 2.66 to 3.17", "W75": "10 W at 2.68 to 3.18", "O139": "H141 0.96, W66 2.14, W71 2.21, W67 2.27"}, "bader_charges_e": {"W71": 0.11, "W72": -0.07, "W75": -0.09, "O139": -1.28}, "work_function_eV": 3.27, "dipole_e_Å": 1.46, "other_bonds_since_the_reactants": "W66–O139 and W67–O139 formed"}, {"state": "the settled product", "bonded_neighbours_Å": {"W71": "O139 2.12, 10 W at 2.67 to 3.20", "W72": "10 W at 2.67 to 3.18", "W75": "10 W at 2.67 to 3.19", "O139": "H141 0.96, W71 2.12, W65 2.23, W66 2.29"}, "bader_charges_e": {"W71": 0.17, "W72": -0.07, "W75": -0.1, "O139": -1.28}, "work_function_eV": 3.26, "dipole_e_Å": 1.47}]}], "notes_on_the_results": {"doubts": ["The layer is crowded, in that its weakest molecule gains 0.4 eV less than a lone one in r²SCAN+rVV10. Any one molecule's loss can relieve that, so a fast loss may only thin the layer."]}, "run_times": ["r²SCAN+rVV10 relaxation, with the learned potential PET-MAD choosing the steps, 11 runs (121 to 141 atoms): 135 to 371 s each on 16 vCPUs (AMD EPYC, Intel Xeon).", "r²SCAN+rVV10 single point, with a search for lower electronic states, 25 runs (121 to 141 atoms): 796 to 1,808 s each on 16 vCPUs (AMD EPYC, Intel Xeon).", "r²SCAN+rVV10 relaxation of a molecule in the DFT code, with the learned potential PET-MAD choosing the steps, 3 runs (3 to 20 atoms): 14 to 125 s each on 8 vCPUs (AMD EPYC, Intel Xeon).", "r²SCAN+rVV10 single point of a molecule in the DFT code, with a search for lower electronic states, 3 runs (3 to 20 atoms): 15 to 97 s each on 8 vCPUs (AMD EPYC, Intel Xeon).", "search for the step's paths with the learned potential PET-MAD and D3(BJ), 2 runs (141 atoms): 5,154 to 7,216 s each on 32 vCPUs (AMD EPYC).", "r²SCAN+rVV10 search for saddles and their ends in the DFT code, with the learned potential PET-MAD choosing the steps, 2 runs (141 atoms): 5,021 to 9,705 s each on 16 vCPUs (AMD EPYC).", "anneals by molecular dynamics, and relaxations with a learned potential, and not DFT, 2 runs (121 to 122 atoms): 43 to 64 s each on one shared H100.", "rev-vdW-DF2 single point of a molecule in the DFT code, with a search for lower electronic states, 3 runs (3 to 20 atoms): 9 to 67 s each on 8 vCPUs (AMD EPYC, Intel Xeon).", "optB88-vdW single point of a molecule in the DFT code, with a search for lower electronic states, 3 runs (3 to 20 atoms): 16 to 66 s each on 8 vCPUs (AMD EPYC, Intel Xeon).", "RPBE single point of a molecule in the DFT code, with a search for lower electronic states, 3 runs (3 to 20 atoms): 6 to 44 s each on 8 vCPUs (AMD EPYC, Intel Xeon).", "rev-vdW-DF2 single point, with a search for lower electronic states, 2 runs (122 to 138 atoms): 452 to 642 s each on 16 vCPUs (AMD EPYC).", "optB88-vdW single point, with a search for lower electronic states, 2 runs (122 to 138 atoms): 403 to 654 s each on 16 vCPUs (AMD EPYC, Intel Xeon).", "RPBE single point, with a search for lower electronic states, 2 runs (122 to 138 atoms): 432 to 789 s each on 16 vCPUs (AMD EPYC).", "rev-vdW-DF2 single points on 6 structures in the DFT code, with a search for lower electronic states (141 atoms): 2,629 s on 16 vCPUs (AMD EPYC).", "optB88-vdW single points on 6 structures in the DFT code, with a search for lower electronic states (141 atoms): 2,417 s on 16 vCPUs (AMD EPYC).", "RPBE single points on 6 structures in the DFT code, with a search for lower electronic states (141 atoms): 2,482 s on 16 vCPUs (AMD EPYC).", "rev-vdW-DF2 single points on 7 structures in the DFT code, with a search for lower electronic states (141 atoms): 3,042 s on 16 vCPUs (AMD EPYC).", "optB88-vdW single points on 7 structures in the DFT code, with a search for lower electronic states (141 atoms): 5,580 s on 16 vCPUs (AMD EPYC).", "RPBE single points on 7 structures in the DFT code, with a search for lower electronic states (141 atoms): 3,803 s on 16 vCPUs (AMD EPYC).", "r²SCAN+rVV10 force constants by finite differences in the DFT code, 12 runs (121 to 141 atoms): 1,227 to 7,360 s each on 16 vCPUs (AMD EPYC, Intel Xeon).", "r²SCAN+rVV10 force constants by finite differences in the DFT code, 2 runs (3 to 20 atoms): 57 to 720 s each on 8 vCPUs (AMD EPYC)."]}